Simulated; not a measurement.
{"formula": "YSiO2N", "space_group": "C2/c", "property": "point defect", "of": {"defect": "C on O's site", "site": ["O", "8f", 0.1641, 0.4841, 0.7028]}, "method": {"name": "r²SCAN supercell at one k-point, searched from several starting structures in PBEsol, corrected for its size, and set against HSE06's band edges", "program": "VASP 6.6.1, with our DFT code for the band edges and the permittivity, and pydefect 0.10.1 for the correction", "known_error": "Twenty-four acceptors' levels were 0.26 eV from measured ones on average, and mostly too deep; formation energies were 0.5 eV off for Schottky and Frenkel pairs, nearly all in halides, and a like calculation of neutral oxygen vacancies was 0.8 eV off."}, "notes": ["The remaining notes are on the crystal's structure and ground state.", "The gap in r²SCAN is typically 20 to 30% too narrow, by our tests."], "caution": "Some of these results are doubtful; see the notes after them.", "structure": {"cell": {"a": 7.03, "b": 12.197, "c": 18.19, "beta": 90.86}, "sites": [["Y", "4a", 0, 0, 0], ["Y", "4e", 0, 0.0084, 0.25], ["Y", "4e", 0, 0.3186, 0.25], ["Y", "4e", 0, 0.6551, 0.25], ["Y", "8f", 0.0196, 0.3344, 0.5006], ["Si", "8f", 0.0798, 0.1722, 0.6288], ["Si", "8f", 0.205, 0.2106, 0.1211], ["Si", "8f", 0.2161, 0.4562, 0.125], ["O", "8f", 0.1383, 0.1535, 0.1982], ["O", "8f", 0.1435, 0.1555, 0.042], ["O", "8f", 0.1641, 0.4841, 0.7028], ["O", "8f", 0.1663, 0.483, 0.5465], ["O", "8f", 0.1942, 0.1769, 0.708], ["O", "8f", 0.1966, 0.175, 0.5516], ["N", "8f", 0.0421, 0.0524, 0.8732], ["N", "8f", 0.0538, 0.2888, 0.8746], ["N", "8f", 0.0966, 0.3355, 0.123]], "relaxed_in": "r²SCAN", "starting_structure": "a measured one from the Crystallography Open Database"}, "values": {"host_band_gap_eV": 5.77, "stable_charges": null, "transition_levels": [{"charges": "+4/+3", "above_valence_band_eV": 1.4, "below_conduction_band_eV": 4.37}, {"charges": "+3/+2", "above_valence_band_eV": 1.58, "below_conduction_band_eV": 4.19}, {"charges": "+2/+1", "above_valence_band_eV": 2.29, "below_conduction_band_eV": 3.48}, {"charges": "+1/0", "above_valence_band_eV": null, "below_conduction_band_eV": null}, {"charges": "0/-1", "above_valence_band_eV": null, "below_conduction_band_eV": null}, {"charges": "-1/-2", "above_valence_band_eV": 3.01, "below_conduction_band_eV": 2.76}], "formation_energy_with_fermi_level_at_valence_band_top_eV": {"+4": -4.3, "+3": -2.9, "+2": -1.31, "+1": 0.97, "0": null, "-1": 6.89, "-2": 9.9}, "formation_energy_with_fermi_level_in_mid_gap_eV": null, "growth_for_these_energies": {"favours_the_defect": "most", "chemical_potentials_from_elements_at_0_K_eV": {"C": 0.0, "O": -4.65}, "in_equilibrium_with": ["elemental C", "solid Si₃N₄ from the Materials Project", "solid Y₂O₃ from the Materials Project", "solid SiC from the Materials Project"]}, "unpaired_electrons": {"+4": 0, "+3": 1, "+2": 2, "+1": 1, "0": 0, "-1": 1, "-2": 0}, "capture_of_a_carrier": {"charge_before": -2, "captures": "hole", "zero_phonon_line_eV": 3.01, "relaxation_energy_eV": 1.07, "mean_phonon_energy_meV": 69, "huang_rhys_factor": 15.4, "classical_barrier_to_nonradiative_capture_eV": 0.89, "emission_peak_if_radiative_eV": 1.95, "emission_width_at_300_K_eV": 0.69}}, "ground_state": {"method": "r²SCAN", "program": "our DFT code", "energy_above_hull_meV_per_atom": 0, "magnetic_order": "none"}, "notes_on_the_results": {"notes": ["By its imaginary polar vibration the perfect crystal would distort at 0 K, and these numbers are for the undistorted form.", "Charges from +4 to −2 were calculated, in a supercell of 180 atoms whose images lie 12.2 Å apart. There, at one mean-value k-point, away from Γ, VASP relaxed 26 defect structures with PBEsol, and then, with r²SCAN, the best at each charge that the defect held. A relaxation stops, often at its first step in the second functional, once it is predicted to gain under 4 meV more in the first or 8 meV in the second, and that gain is counted. One that runs out of steps may have up to 50 meV left. The size correction (after Kumagai and Oba) uses a static permittivity taken as 11 to 32 by axis. In our DFT code's perturbation theory with r²SCAN a polar vibration is imaginary, at 31i cm⁻¹, so the crystal has no static permittivity of its own, and that vibration is taken as real and very soft. Of three sites it is on the one that is lowest at a charge of −2, by 0.03 and 0.22 eV in PBEsol. Its other charges were started only there, and on another site its levels may differ. Of the six sites that O has, only three were calculated.", "Aligned by the mean electrostatic potential, HSE06's valence-band top lies 0.67 eV below r²SCAN's, and its conduction-band bottom 0.31 eV above r²SCAN's, whose gap is 4.80 eV with the supercell's settings. Unless it is said below, a deep level stays put while those edges move, so its depth changes by that edge's shift.", "At a charge of −2, it has 1 Si at 1.74 Å and 3 Y at 2.20 to 2.33 Å, where O had 1 Si at 1.64 Å and 2 Y at 2.23 to 2.50 Å. At a charge of −1, with one unpaired electron and 56% of the atoms' spin on one C, it has 1 Si at 1.79 Å and 3 Y at 2.28 to 2.46 Å, where O had 1 Si at 1.64 Å and 2 Y at 2.23 to 2.50 Å. At a charge of +1, with one unpaired electron and 73% of the atoms' spin on one C, it has 1 N at 1.49 Å and 1 Y at 2.32 Å, where O had 1 Si at 1.64 Å and 1 Y at 2.23 Å (of which 1 Si is now 1.85 Å away), and lies 1.5 Å off the site. At a charge of +2, with two unpaired electrons and 60% of the atoms' spin on one C, it has 1 N at 1.39 Å, where O had 1 Si at 1.64 Å and 1 Y at 2.23 Å (of which 1 Y is now 2.45 Å away and 1 Si is now 1.90 Å away), and lies 1.6 Å off the site. At a charge of +3, with one unpaired electron and 71% of the atoms' spin on one C, it has 1 N at 1.28 Å, where O had 1 Si at 1.64 Å and 1 Y at 2.23 Å (of which 1 Y is now 2.66 Å away and 1 Si is now 1.93 Å away), and lies 1.7 Å off the site.", "At a charge of −2 the defect can capture a hole from the valence-band top, which frees 3.01 eV. The atoms then move, by 2.5 amu^½ Å in mass-weighted distance, and give 1.07 eV to phonons, so the emission peaks at 1.95 eV. Of that relaxation, 0.37 eV is the correction for the cell's size, mostly for the ions' polarisation beyond it. The motion and its forces are only those within the cell. By the forces that set off that motion, the phonons' mean energy is 69 meV, and so the Huang–Rhys factor is 15. That makes the band 0.64 eV wide at half its height in the cold, and 0.69 eV at 300 K. The two states' parabolas cross 0.89 eV up, which is the classical barrier to capture without light. Any error in HSE06's gap passes into these energies. Stiff modes rule the phonons' mean energy, so the Huang–Rhys factor is a lower bound. The hole is taken from its band's edge, though by this method it first traps itself in this crystal, by 0.83 eV, which would lower the zero-phonon line by as much. In our tests in GaN, this method's emission peaks were 0.15 to 0.9 eV too low.", "The closed shell at a charge of 0 came out unstable beside a stable open one, from whose structure it wasn't started. So a lower form or spin of it may have been missed, and its energy and levels aren't settled. That charge may be the lowest in mid-gap, so the energy there isn't settled.", "These numbers aren't settled, and are only for information. The charges that came out stable are +4, +3, +2, +1, −1 and −2. With the Fermi level at the valence-band top, the formation energy came out at 4.22 eV at a charge of 0. Counted from the valence-band top, the runs put the level (+1/−1) at 2.96 eV. In mid-gap the formation energy came out at 3.86 eV.", "N₂ and O₂ are taken as no richer than at 1000 K and 1 bar, and all else is at 0 K. With the Fermi level less than 1.07 eV above the valence-band top, or less than 0.82 eV below the conduction-band bottom, its energy is below zero, so it would form until it had pushed the Fermi level back.", "The charge +3 is stable by only 0.09 eV, which is within this method's error, so it may not be stable at all. Its structure at a charge of +4 and 0 isn't described here, and may differ by bonds that are broken or made. No charge more positive than +4 was calculated, though it may reach one, so a level may be missing, and the formation energy too high. Each charge's spin was chosen at a k-point that splits degenerate levels, and in PBEsol unless another came close there, so a higher one may be the true one. Only the nearest neighbours are listed, so longer bonds may be left out. HSE06 often makes so wide a gap too narrow, by a few tenths of an eV or, in the widest, by over 2 eV, so levels may lie further from one edge or both than is given, and one just inside the true gap may be missed. The edges' error also passes into the formation energies of charged states, and of those with a shallow or localised carrier."]}, "run_times": {"this_property": ["Our DFT code, r²SCAN single point (60 atoms, 12 k-points): 6 s on 16 vCPUs (AMD EPYC).", "Our DFT code, HSE06 single point with band energies (60 atoms, 9 k-points, bands at 4 k-points): 9.0 min on 16 vCPUs (AMD EPYC).", "Our DFT code, r²SCAN single point with band energies (60 atoms, 30 k-points, bands at 4 k-points): 13 s on 16 vCPUs (AMD EPYC).", "Our DFT code, r²SCAN DFPT Γ-point phonons, permittivity and Born charges with their ground state (60 atoms, 12 k-points, further k-points of its own for the field's response): 3.6 min on 16 vCPUs (AMD EPYC).", "pydefect, finite-size charge corrections, 31 runs: 2 to 4 s each on 4 vCPUs, summing to 89 s.", "Its runs, timed or not, include those on the perfect crystal, and any on an element, but not those behind its hull of competing phases."]}}